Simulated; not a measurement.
{"formula": "Fe5P6TeO24", "space_group": "P1", "property": "electric field gradients and quadrupole couplings", "method": {"name": "r²SCAN+U (U = 2.5 eV on Fe)", "program": "dft", "known_error": "In our tests on 74 crystals, none a known magnet or with a U, 83 quadrupole couplings lay typically 10% from the measured ones, but small ones can be far off, and in four salts with nearly degenerate d orbitals Fe's Mössbauer splittings were mostly 1.6 to 3 times too large."}, "notes": ["The gradients are for atoms at rest. Vzz is the tensor's principal value of largest size. A coupling is the size of eQVzz/h, for the isotope's tabulated quadrupole moment Q (Stone, IAEA, INDC(NDS)-0833, 2021). A site's number counts its element's sites in the structure's order.", "Spin–orbit coupling is left out, which can move the gradients at and beside Te. In our tests it moved some heavy elements' by next to nothing, and Bi's in Bi₂Se₃ by over half.", "The gradients are those of the magnetic state, whose order, uneven filling of the orbitals or slight distortion can give a site a gradient or an asymmetry that the structure's symmetry forbids. Where it makes a site's atoms differ, the largest is given. An NQR line leaves out the hyperfine field of that order, which would split it.", "The remaining notes are on the crystal's structure and ground state.", "In our tests on oxides, the gap in r²SCAN with a U missed measured ones by 0.5 eV on average, and was about as often too wide as too narrow.", "r²SCAN+U can choose the wrong magnetic order, or give one to a crystal that really has none.", "With a U, an order of the d orbitals can distort a crystal far more than it really does."], "caution": "Some of these results are doubtful; see the notes after them.", "values": {"sites": {"Fe1": {"Vzz_1e21_V_per_m2": 20.0, "asymmetry": 0.78}, "Fe2": {"Vzz_1e21_V_per_m2": 1.88, "asymmetry": 0.61}, "Fe3": {"Vzz_1e21_V_per_m2": 1.38, "asymmetry": 0.43}, "Fe4": {"Vzz_1e21_V_per_m2": 21.6, "asymmetry": 0.21}, "Fe5": {"Vzz_1e21_V_per_m2": 0.95, "asymmetry": 0.15}, "P1": {"Vzz_1e21_V_per_m2": 2.82, "asymmetry": 0.56}, "P2": {"Vzz_1e21_V_per_m2": 4.22, "asymmetry": 0.24}, "P3": {"Vzz_1e21_V_per_m2": 2.71, "asymmetry": 0.68}, "P4": {"Vzz_1e21_V_per_m2": 4.1, "asymmetry": 0.21}, "P5": {"Vzz_1e21_V_per_m2": 2.9, "asymmetry": 0.62}, "P6": {"Vzz_1e21_V_per_m2": 3.97, "asymmetry": 0.23}, "Te": {"Vzz_1e21_V_per_m2": -4.72, "asymmetry": 0.24}, "O1": {"Vzz_1e21_V_per_m2": 12.1, "asymmetry": 0.52, "Vzz_axis": "at 25° to its shortest bond (to P)", "isotope": "17O", "quadrupole_coupling_size_MHz": 7.52, "highest_NQR_line_MHz": 2.15}, "O2": {"Vzz_1e21_V_per_m2": 9.67, "asymmetry": 0.68, "Vzz_axis": "towards a neighbouring P", "isotope": "17O", "quadrupole_coupling_size_MHz": 5.99, "highest_NQR_line_MHz": 1.67}, "O3": {"Vzz_1e21_V_per_m2": -12.0, "asymmetry": 0.95, "Vzz_axis": "at 89° to its shortest bond (to P)", "isotope": "17O", "quadrupole_coupling_size_MHz": 7.46, "highest_NQR_line_MHz": 1.99}, "O4": {"Vzz_1e21_V_per_m2": 10.2, "asymmetry": 0.13, "Vzz_axis": "towards a neighbouring P", "isotope": "17O", "quadrupole_coupling_size_MHz": 6.31, "highest_NQR_line_MHz": 1.89}, "O5": {"Vzz_1e21_V_per_m2": 10.2, "asymmetry": 0.14, "Vzz_axis": "towards a neighbouring P", "isotope": "17O", "quadrupole_coupling_size_MHz": 6.34, "highest_NQR_line_MHz": 1.9}, "O6": {"Vzz_1e21_V_per_m2": 9.27, "asymmetry": 0.81, "Vzz_axis": "towards a neighbouring P", "isotope": "17O", "quadrupole_coupling_size_MHz": 5.74, "highest_NQR_line_MHz": 1.57}, "O7": {"Vzz_1e21_V_per_m2": 9.64, "asymmetry": 0.73, "Vzz_axis": "towards a neighbouring P", "isotope": "17O", "quadrupole_coupling_size_MHz": 5.97, "highest_NQR_line_MHz": 1.65}, "O8": {"Vzz_1e21_V_per_m2": 10.1, "asymmetry": 0.15, "Vzz_axis": "towards a neighbouring P", "isotope": "17O", "quadrupole_coupling_size_MHz": 6.26, "highest_NQR_line_MHz": 1.87}, "O9": {"Vzz_1e21_V_per_m2": 10.1, "asymmetry": 0.17, "Vzz_axis": "towards a neighbouring P", "isotope": "17O", "quadrupole_coupling_size_MHz": 6.28, "highest_NQR_line_MHz": 1.87}, "O10": {"Vzz_1e21_V_per_m2": 9.53, "asymmetry": 0.61, "Vzz_axis": "towards a neighbouring P", "isotope": "17O", "quadrupole_coupling_size_MHz": 5.9, "highest_NQR_line_MHz": 1.67}, "O11": {"Vzz_1e21_V_per_m2": 9.23, "asymmetry": 0.77, "Vzz_axis": "towards a neighbouring P", "isotope": "17O", "quadrupole_coupling_size_MHz": 5.71, "highest_NQR_line_MHz": 1.57}, "O12": {"Vzz_1e21_V_per_m2": 10.2, "asymmetry": 0.14, "Vzz_axis": "towards a neighbouring P", "isotope": "17O", "quadrupole_coupling_size_MHz": 6.29, "highest_NQR_line_MHz": 1.88}, "O13": {"Vzz_1e21_V_per_m2": 10.4, "asymmetry": 0.15, "Vzz_axis": "towards a neighbouring P", "isotope": "17O", "quadrupole_coupling_size_MHz": 6.47, "highest_NQR_line_MHz": 1.93}, "O14": {"Vzz_1e21_V_per_m2": 9.51, "asymmetry": 0.6, "Vzz_axis": "towards a neighbouring P", "isotope": "17O", "quadrupole_coupling_size_MHz": 5.89, "highest_NQR_line_MHz": 1.66}, "O15": {"Vzz_1e21_V_per_m2": 9.22, "asymmetry": 0.78, "Vzz_axis": "towards a neighbouring P", "isotope": "17O", "quadrupole_coupling_size_MHz": 5.71, "highest_NQR_line_MHz": 1.57}, "O16": {"Vzz_1e21_V_per_m2": 11.9, "asymmetry": 0.56, "Vzz_axis": "at 26° to its shortest bond (to P)", "isotope": "17O", "quadrupole_coupling_size_MHz": 7.39, "highest_NQR_line_MHz": 2.1}, "O17": {"Vzz_1e21_V_per_m2": 10.4, "asymmetry": 0.16, "Vzz_axis": "towards a neighbouring P", "isotope": "17O", "quadrupole_coupling_size_MHz": 6.45, "highest_NQR_line_MHz": 1.93}, "O18": {"Vzz_1e21_V_per_m2": -12.1, "asymmetry": 0.91, "Vzz_axis": "at 90° to its shortest bond (to P)", "isotope": "17O", "quadrupole_coupling_size_MHz": 7.48, "highest_NQR_line_MHz": 2.01}, "O19": {"Vzz_1e21_V_per_m2": 9.57, "asymmetry": 0.65, "Vzz_axis": "towards a neighbouring P", "isotope": "17O", "quadrupole_coupling_size_MHz": 5.92, "highest_NQR_line_MHz": 1.66}, "O20": {"Vzz_1e21_V_per_m2": 12.3, "asymmetry": 0.48, "Vzz_axis": "at 24° to its shortest bond (to P)", "isotope": "17O", "quadrupole_coupling_size_MHz": 7.64, "highest_NQR_line_MHz": 2.2}, "O21": {"Vzz_1e21_V_per_m2": 10.5, "asymmetry": 0.16, "Vzz_axis": "towards a neighbouring P", "isotope": "17O", "quadrupole_coupling_size_MHz": 6.48, "highest_NQR_line_MHz": 1.93}, "O22": {"Vzz_1e21_V_per_m2": 9.65, "asymmetry": 0.69, "Vzz_axis": "towards a neighbouring P", "isotope": "17O", "quadrupole_coupling_size_MHz": 5.97, "highest_NQR_line_MHz": 1.66}, "O23": {"Vzz_1e21_V_per_m2": -12.0, "asymmetry": 0.94, "Vzz_axis": "at 90° to its shortest bond (to P)", "isotope": "17O", "quadrupole_coupling_size_MHz": 7.43, "highest_NQR_line_MHz": 1.99}, "O24": {"Vzz_1e21_V_per_m2": 10.1, "asymmetry": 0.16, "Vzz_axis": "towards a neighbouring P", "isotope": "17O", "quadrupole_coupling_size_MHz": 6.27, "highest_NQR_line_MHz": 1.87}}}, "structure": {"cell": {"a": 8.462, "b": 8.513, "c": 8.528, "alpha": 60.98, "beta": 61.19, "gamma": 61.21}, "sites": [["Fe", "1a", 0, 0, 0], ["Fe", "1a", 0.1384, 0.1408, 0.1424], ["Fe", "1a", 0.3497, 0.3486, 0.351], ["Fe", "1a", 0.4951, 0.4947, 0.4972], ["Fe", "1a", 0.6402, 0.6417, 0.6433], ["P", "1a", 0.0507, 0.4445, 0.7428], ["P", "1a", 0.2486, 0.9487, 0.5387], ["P", "1a", 0.4425, 0.7415, 0.0519], ["P", "1a", 0.5354, 0.249, 0.9502], ["P", "1a", 0.7421, 0.0494, 0.4436], ["P", "1a", 0.946, 0.5352, 0.2512], ["Te", "1a", 0.8489, 0.8494, 0.852], ["O", "1a", 0.0354, 0.5969, 0.8068], ["O", "1a", 0.047, 0.2571, 0.9091], ["O", "1a", 0.0786, 0.9389, 0.7399], ["O", "1a", 0.1046, 0.5002, 0.3103], ["O", "1a", 0.1808, 0.9874, 0.385], ["O", "1a", 0.248, 0.4213, 0.5905], ["O", "1a", 0.2529, 0.9059, 0.0512], ["O", "1a", 0.3053, 0.107, 0.5074], ["O", "1a", 0.3828, 0.1803, 0.9856], ["O", "1a", 0.4003, 0.752, 0.5685], ["O", "1a", 0.4203, 0.586, 0.2455], ["O", "1a", 0.5014, 0.3041, 0.1099], ["O", "1a", 0.5106, 0.6765, 0.8879], ["O", "1a", 0.5625, 0.4038, 0.7557], ["O", "1a", 0.5888, 0.245, 0.4204], ["O", "1a", 0.5929, 0.8074, 0.0399], ["O", "1a", 0.6753, 0.8874, 0.5049], ["O", "1a", 0.7382, 0.0806, 0.9397], ["O", "1a", 0.7484, 0.562, 0.4037], ["O", "1a", 0.8061, 0.0317, 0.5976], ["O", "1a", 0.8894, 0.5098, 0.6729], ["O", "1a", 0.9084, 0.0504, 0.2562], ["O", "1a", 0.9374, 0.7372, 0.0828], ["O", "1a", 0.9831, 0.3844, 0.1812]], "relaxed_in": "r²SCAN+U (U = 2.5 eV on Fe)", "starting_structure": "a calculated one from the Materials Project"}, "ground_state": {"method": "r²SCAN+U", "program": "dft", "energy_above_hull_meV_per_atom": 62, "magnetic_order": "ferrimagnetic"}, "notes_on_the_results": {"notes": ["By Löwdin's projections, O1's p orbital along the axis of Vzz holds 1.48 electrons, and the two across it 1.80 each on average; O18's p orbital along the axis of Vzz holds 1.88 electrons, and the two across it 1.61 each on average; O20's p orbital along the axis of Vzz holds 1.48 electrons, and the two across it 1.80 each on average. These counts move charge from anions to cations, so they compare only between sites with like neighbours, and to about 0.03 electron. In our tests such counts followed large changes of a gradient, but not always those of about 10%.", "Where the asymmetry is near 1, Vzz's sign and axis say little.", "The remaining notes are on the crystal's structure and ground state.", "The crystal's structure is within 0.1 Å of space group R3.", "The crystal's relaxation began in space group R3 with 36 atoms in the primitive cell, and didn't keep that symmetry.", "The electrons with a U may settle in several states, and this is the lowest that a search found in this cell.", "The ground state's band edges weren't searched for again with spin–orbit coupling, so its gap with that may be too wide."]}, "run_times": {"this_property": ["r²SCAN+U single point with electric field gradients (36 atoms, 108 k-points, spin-polarised): 3.0 min on 16 vCPUs (AMD EPYC).", "r²SCAN+U single point (36 atoms, 108 k-points, spin-polarised): 5.0 min on 16 vCPUs (AMD EPYC).", "Together these used 2.1 vCPU-hours."]}}